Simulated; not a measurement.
{"material": "amorphous GeO₂", "defect": "C in place of O", "method": "These results are calculated by density functional theory, in the hybrid HSE06 unless a key names another functional. The film is modelled by 6 periodic cells, with no surface, which were chosen from 11 for a low energy and a wide gap. First the learned potential PET-MAD-S 1.6 quenched them from the melt at about 60 K/ps, with springs to keep hot anions from pairing. r²SCAN then aged each by keeping whichever of over 100 local disturbances lowered it, and r²SCAN+rVV10 relaxed it to zero stress. Plain r²SCAN then relaxed its atoms once more. Each site is a random O atom of a cell. The film only relaxes about the defect, and isn't melted or annealed with it, so an impurity that was there during growth may be bonded otherwise. Our plane-wave PAW DFT code relaxed each charge at fixed volume and spin, first in r²SCAN (500 eV) from distorted starts and from the neighbouring charges' structures, and then in HSE06 (450 eV) from the best of those, at the k-point (¼, ¼, ¼), with Γ too for the band edges. Spin–orbit coupling and zero-point motion are left out. Charged cells have Kumagai and Oba's correction, and vertical levels that of Gake et al., both in our own code, with the film's dielectric constants from perturbation theory in r²SCAN, at Γ in one to three of its cells.", "known_error": "In our tests, mostly on vacancies, H and main-group guests in oxides and nitrides, a site's thermodynamic level in HSE06 moved by 0.05 eV in VASP at the same structures (root mean square), by 0.2 in a cell four times as large, and by 0.2 with 60% more starts, which moved a mean of six sites by 0.1. Most hardly moved, and a few by 1 eV or more. Those starts moved HSE06's vertical levels by 0.4 eV, and formation energies in both HSE06 and r²SCAN by 0.2, apart from two sites in Si₃N₄. Where we compared them, HSE06's gaps of such cells lay from about 1.5 eV under measured ones (SiO₂ and AlN) to about 1 over (Nb₂O₅), so whether a level near an edge is in a real film's gap isn't settled.", "check_against_measurements": "In HSE06, eleven vertical levels in amorphous oxides were 0.9 eV from measured absorption, photoemission and detrapping energies (root mean square), which misses our bar of 0.6, though an absorption also has the attraction that these leave out. The error in a change was 1.2 eV, against 2.1 for predicting none. HSE06's thermodynamic levels in two silicate glasses failed against redox potentials in melts: under 80% of pairs were in order, and changes were worse than predicting none. A melt compensates each charge and these cells don't, and the errors follow the defect's charge, by about 1 eV for each unit.", "definitions": "A level is the Fermi level at which two relaxed charges are equal in energy, whatever barrier lies between them. A vertical level keeps the atoms of its first charge, and has no attraction between electron and hole. Each method's edges are its own highest filled and lowest empty levels of the same cell with nothing added. They can be tail states, and they and the film's own traps can lie on the miscoordinated atoms that a fast quench leaves. U is the level at which a charge gains an electron less that at which it loses one. It is given only at sites where every carrier is on or beside the defect, so its mean needn't be the difference of the mean levels. A carrier counts as spread if under about half of it lies in a sphere of 15 atoms' volume. So small a cell can't hold a shallow, hydrogen-like state. A state with no unpaired electron is spin-restricted. Each method has its own state of each charge, which is the lowest that it found, except that one with a spread carrier has to be 0.7 eV lower to count, and one with a carrier trapped elsewhere 0.5 eV. Charges that weren't tried can be lower, as the film itself can trap further carriers. A bond is any contact within 0.45 Å of the covalent radii's sum that no third atom bridges at over 80°. Formation energies have the Fermi level at the method's own valence edge, and exchange atoms with graphite and O₂ molecules. They leave out what the glass itself gained, where undoing the defect shows a gain. An atom's spin or share is that in its Voronoi cell.", "charges_tried": ["+2", "+1", "0", "−1", "−2"], "site": "3 of 6", "place_angstrom": [3.05, 7.05, 10.5], "bonds_of_the_O_that_was_there_in_r2scan": "Ge at 1.75, Ge at 1.75 Å", "the_host_cells_atoms_by_number_of_bonds_in_r2scan": {"Ge": {"4": 36}, "O": {"2": 72}}, "structure_before_relaxing_made_from_the_r2scan_host": {"lattice_angstrom": [[11.871, 0.337, -0.143], [0.337, 11.503, -0.163], [-0.143, -0.163, 11.832]], "positions_angstrom": {"Ge1": [6.49, 5.72, 2.57], "Ge2": [10.63, 5.95, 10.09], "Ge3": [8.64, 4.11, 6.23], "Ge4": [8.66, 0.97, 2.35], "Ge5": [1.53, 6.76, 9.7], "Ge6": [4.38, 7.47, 6.93], "Ge7": [0.75, 2.35, 8.6], "Ge8": [7.07, 1.89, 9.2], "Ge9": [2.0, 2.02, 1.75], "Ge10": [11.28, 3.76, 1.53], "Ge11": [10.43, 9.79, 6.23], "Ge12": [10.94, 9.11, 3.03], "Ge13": [4.74, 0.14, 9.96], "Ge14": [5.95, 2.52, 6.36], "Ge15": [2.96, 2.74, 10.77], "Ge16": [10.2, 1.43, 7.1], "Ge17": [7.87, 9.61, 2.32], "Ge18": [10.35, 2.69, 4.35], "Ge19": [2.46, -0.08, 8.07], "Ge20": [8.98, 5.79, 0.71], "Ge21": [9.36, 3.16, 10.89], "Ge22": [9.09, 7.11, 7.65], "Ge23": [11.99, 11.28, 1.02], "Ge24": [6.32, 7.17, 9.45], "Ge25": [1.17, 9.81, 10.39], "Ge26": [5.7, 9.36, 11.66], "Ge27": [5.48, 4.32, 10.56], "Ge28": [6.53, 2.87, 1.51], "Ge29": [1.08, 4.96, 7.02], "Ge30": [4.41, 2.28, 3.77], "Ge31": [5.75, 7.99, 4.33], "Ge32": [1.73, 9.08, 6.42], "Ge33": [0.99, 6.77, 4.46], "Ge34": [3.48, 6.62, 2.73], "Ge35": [3.84, 4.47, 5.81], "Ge36": [3.2, 8.12, 0.17], "O37": [11.49, 7.48, 3.33], "O38": [11.06, 1.67, 5.58], "O39": [2.1, 1.61, 7.77], "O40": [6.76, 9.13, 3.55], "O41": [5.52, 8.43, 6.01], "O42": [2.46, 7.19, 1.43], "O43": [9.08, 2.77, 7.31], "O44": [4.82, 8.44, 0.72], "O45": [2.28, 10.72, 6.39], "O46": [10.09, 0.27, 1.73], "O47": [4.38, 3.99, 4.21], "O48": [9.88, 4.24, 5.01], "O49": [7.93, 7.46, 8.9], "O50": [0.08, 3.75, 7.76], "O51": [7.67, 6.58, 1.54], "O52": [8.33, 4.36, -0.11], "O53": [6.54, 6.42, 4.16], "O54": [0.44, 5.8, 10.69], "O55": [4.79, 3.66, 7.03], "O56": [0.74, 8.33, 9.57], "O57": [7.11, 3.57, 5.57], "O58": [8.68, 1.9, 9.9], "O59": [10.59, 2.71, 0.29], "O60": [4.82, 10.84, 11.33], "O61": [4.43, 10.92, 8.32], "O62": [7.86, 1.84, 1.06], "O63": [2.23, 5.81, 3.68], "O64": [4.19, 7.98, 3.56], "O65": [1.06, 0.57, 1.58], "O66": [0.29, 6.03, 5.89], "O67": [5.19, 6.67, 8.23], "O68": [9.32, 8.48, 6.59], "O69": [6.66, 1.46, 7.54], "O70": [6.44, 0.49, 10.02], "O71": [2.78, 1.84, 3.31], "O72": [0.3, 9.51, 2.17], "O73": [10.33, 5.21, 1.71], "O74": [7.35, 9.62, 0.65], "O75": [1.84, 11.0, 9.33], "O76": [2.95, 8.32, 7.47], "O77": [11.46, 2.91, 3.05], "O78": [10.56, 6.72, 8.52], "O79": [6.13, 5.95, 10.69], "O80": [3.72, 4.3, 10.41], "O81": [9.85, 11.31, 6.92], "O82": [3.98, 1.7, 9.82], "O83": [1.92, 5.91, 8.23], "O84": [11.67, 10.81, 11.13], "O85": [1.7, 8.34, 4.85], "O86": [10.59, 10.02, 4.5], "O87": [3.21, 2.17, 0.51], "O88": [3.9, 6.21, 5.83], "O89": [6.46, 3.53, 9.34], "O90": [1.13, 3.53, 1.41], "O91": [9.57, 6.65, 11.31], "O92": [7.99, 11.25, 2.85], "O93": [11.98, 9.39, 6.93], "O94": [5.69, 3.48, 0.15], "O95": [11.3, 1.53, 8.46], "O96": [8.88, 1.99, 3.73], "O97": [5.07, 1.51, 5.2], "O98": [4.82, 5.72, 2.0], "O99": [5.89, 8.75, 10.04], "O100": [9.41, 8.8, 2.23], "O101": [2.19, 4.01, 6.08], "O102": [1.3, 2.78, 10.2], "O103": [5.44, 1.89, 2.43], "O104": [2.25, 9.48, 11.74], "O105": [10.28, 4.25, 9.87], "O106": [7.13, 4.12, 2.59], "O107": [8.41, 5.7, 6.88], "C108": [3.05, 7.05, 10.5]}}, "gap_in_hse06_ev": 5.15, "gap_in_r2scan_ev": 3.84, "levels": [{"charges": "+2/+1", "above_valence_edge_in_hse06_ev": 2.69, "below_conduction_edge_in_hse06_ev": 2.46, "above_valence_edge_in_r2scan_ev": 1.75}, {"charges": "+1/0", "above_valence_edge_in_hse06_ev": 4.81, "below_conduction_edge_in_hse06_ev": 0.34, "above_valence_edge_in_r2scan_ev": 3.77}, {"charges": "0/−1", "above_valence_edge_in_hse06_ev": 4.0, "below_conduction_edge_in_hse06_ev": 1.15, "above_valence_edge_in_r2scan_ev": 2.99}, {"charges": "−1/−2", "above_valence_edge_in_hse06_ev": 5.53, "below_conduction_edge_in_hse06_ev": -0.38, "above_valence_edge_in_r2scan_ev": 4.66, "notes_on_hse06": ["Here it lies above the conduction edge, so charge −2 is at best metastable.", "Here a carrier lies mainly on the film's atoms beyond the defect's first neighbours at charge −2, in a trap that the film has anyway or that the defect made."]}, {"charges": "+1/−1", "above_valence_edge_in_hse06_ev": 4.41, "below_conduction_edge_in_hse06_ev": 0.74, "above_valence_edge_in_r2scan_ev": 3.38}], "vertical_levels": [{"from_charge": "+2", "to_charge": "+1", "above_valence_edge_in_hse06_ev": 4.15, "below_conduction_edge_in_hse06_ev": 1.0}, {"from_charge": "+1", "to_charge": "+2", "above_valence_edge_in_hse06_ev": 1.26, "below_conduction_edge_in_hse06_ev": 3.89}, {"from_charge": "0", "to_charge": "+1", "above_valence_edge_in_hse06_ev": 3.44, "below_conduction_edge_in_hse06_ev": 1.71}, {"from_charge": "−1", "to_charge": "0", "above_valence_edge_in_hse06_ev": 1.68, "below_conduction_edge_in_hse06_ev": 3.47}, {"from_charge": "−1", "to_charge": "−2", "above_valence_edge_in_hse06_ev": 6.32, "below_conduction_edge_in_hse06_ev": -1.17, "notes_on_hse06": ["Here it lies within the conduction band."]}], "u_by_charge_in_hse06_ev": {"+1": 2.12, "0": -0.8}, "states_in_hse06": [{"charge": "+2", "unpaired_electrons": 0, "carriers": "on or beside the defect", "lowest_of_the_charges_tried_at_fermi_levels": "below 2.69 eV", "formation_energy_in_r2scan_ev": 1.41, "correction_included_in_hse06_ev": 0.97, "bonds_of_the_added_C": "O at 1.24, Ge at 2.00, Ge at 2.01 Å", "new_bonds_between_anions": ["O56–C108 at 1.24 Å"], "unpaired_electrons_tried_in_either_method": [0, 2], "starts": {"HSE06": 1, "r²SCAN": 17}, "largest_force_ev_per_angstrom": 0.049, "relaxed_positions_of_atoms_that_moved_over_0.15_angstrom": {"Ge4": [8.63, 1.08, 2.12], "Ge5": [1.91, 5.57, 10.07], "Ge7": [0.69, 2.2, 8.42], "Ge8": [7.27, 1.86, 9.05], "Ge9": [1.83, 1.93, 1.79], "Ge13": [4.76, 0.41, 9.98], "Ge14": [5.93, 2.38, 6.27], "Ge15": [2.67, 2.68, 10.83], "Ge16": [10.12, 1.28, 6.96], "Ge17": [7.85, 9.86, 2.54], "Ge19": [2.59, -0.05, 7.96], "Ge23": [11.76, 11.27, 0.98], "Ge24": [6.46, 7.37, 9.43], "Ge25": [1.45, 10.12, 10.57], "Ge26": [5.81, 9.58, 11.7], "Ge27": [6.54, 4.38, 10.73], "Ge28": [6.34, 2.94, 1.48], "Ge31": [5.81, 8.12, 4.44], "Ge34": [3.5, 6.76, 2.85], "Ge36": [3.24, 8.43, 0.36], "O38": [10.82, 1.54, 5.37], "O40": [6.69, 9.42, 3.74], "O41": [5.58, 8.39, 6.15], "O42": [2.52, 7.44, 1.57], "O43": [9.02, 2.62, 7.34], "O44": [4.93, 8.56, 0.67], "O45": [2.42, 10.63, 6.37], "O46": [9.74, 0.17, 1.19], "O49": [7.94, 7.66, 8.64], "O50": [0.02, 3.6, 7.59], "O53": [6.66, 6.6, 4.12], "O54": [0.33, 5.6, 10.83], "O55": [4.79, 3.5, 6.99], "O56": [1.5, 8.27, 9.95], "O57": [7.14, 3.42, 5.53], "O58": [8.81, 1.78, 9.93], "O59": [10.52, 2.81, 0.41], "O61": [4.55, 11.14, 8.32], "O62": [7.59, 1.87, 0.96], "O64": [4.23, 8.08, 3.71], "O65": [0.6, 0.69, 1.83], "O67": [5.05, 6.91, 8.52], "O68": [9.47, 8.28, 6.39], "O70": [6.45, 0.71, 10.06], "O72": [0.07, 9.5, 2.08], "O74": [7.3, 10.01, 0.89], "O75": [1.97, 11.02, 9.25], "O76": [2.89, 8.18, 7.44], "O77": [11.65, 3.36, 3.22], "O79": [6.43, 6.08, 10.64], "O80": [2.97, 4.43, 10.86], "O81": [9.76, 11.18, 6.87], "O82": [3.94, 1.95, 9.9], "O83": [1.97, 5.48, 8.34], "O86": [10.76, 9.99, 4.54], "O87": [2.89, 1.82, 0.41], "O88": [4.08, 6.11, 5.92], "O89": [6.79, 3.56, 9.24], "O92": [8.2, 11.48, 3.06], "O94": [5.68, 3.74, 0.06], "O95": [11.33, 1.32, 8.21], "O96": [9.17, 2.37, 3.11], "O97": [5.06, 1.42, 5.08], "O98": [4.8, 5.86, 2.09], "O99": [6.23, 8.91, 10.16], "O100": [9.25, 8.82, 2.45], "O102": [1.09, 2.6, 10.07], "O103": [5.15, 1.98, 2.26], "O104": [2.41, 9.87, 11.99], "O107": [8.37, 5.54, 7.04], "C108": [2.26, 7.48, 10.54]}}, {"charge": "+1", "unpaired_electrons": 1, "carriers": "on or beside the defect", "lowest_of_the_charges_tried_at_fermi_levels": "above 2.69 eV and below 4.41 eV", "formation_energy_in_r2scan_ev": 3.16, "correction_included_in_hse06_ev": 0.17, "bonds_of_the_added_C": "O at 1.35, Ge at 1.91, Ge at 1.92 Å", "new_bonds_between_anions": ["O56–C108 at 1.35 Å"], "atoms_with_most_spin": [{"atom": "C108", "spin": 0.7}, {"atom": "O56", "spin": 0.19, "from_the_added_atom_angstrom": 1.4, "bonds": "C at 1.35, Ge at 1.80 Å"}], "unpaired_electrons_tried_in_either_method": [1, 3], "starts": {"HSE06": 2, "r²SCAN": 24}, "largest_force_ev_per_angstrom": 0.024, "relaxed_positions_of_atoms_that_moved_over_0.15_angstrom": {"Ge4": [8.65, 1.06, 2.11], "Ge5": [1.98, 5.69, 10.09], "Ge7": [0.69, 2.22, 8.45], "Ge8": [7.24, 1.85, 9.08], "Ge9": [1.86, 1.92, 1.77], "Ge13": [4.73, 0.41, 10.02], "Ge14": [5.93, 2.37, 6.29], "Ge15": [2.69, 2.74, 10.83], "Ge16": [10.13, 1.3, 6.98], "Ge17": [7.87, 9.81, 2.48], "Ge23": [11.81, 11.25, 0.94], "Ge24": [6.44, 7.35, 9.44], "Ge25": [1.43, 10.0, 10.53], "Ge26": [5.74, 9.54, 11.71], "Ge27": [6.53, 4.38, 10.75], "Ge28": [6.37, 2.93, 1.5], "Ge31": [5.85, 8.1, 4.43], "Ge34": [3.51, 6.78, 2.85], "Ge36": [3.18, 8.38, 0.3], "O38": [10.84, 1.57, 5.4], "O40": [6.73, 9.38, 3.71], "O41": [5.63, 8.38, 6.14], "O42": [2.51, 7.44, 1.6], "O43": [9.02, 2.63, 7.34], "O45": [2.42, 10.62, 6.44], "O46": [9.8, 0.17, 1.21], "O49": [7.97, 7.66, 8.73], "O50": [0.03, 3.6, 7.6], "O53": [6.7, 6.59, 4.12], "O54": [0.37, 5.53, 10.81], "O55": [4.76, 3.47, 6.99], "O56": [1.52, 8.33, 9.86], "O58": [8.8, 1.78, 9.93], "O59": [10.52, 2.82, 0.41], "O61": [4.54, 11.14, 8.36], "O62": [7.64, 1.87, 0.95], "O64": [4.25, 8.07, 3.74], "O65": [0.62, 0.71, 1.8], "O67": [5.15, 6.79, 8.43], "O68": [9.45, 8.31, 6.44], "O70": [6.43, 0.7, 10.08], "O72": [0.11, 9.52, 2.11], "O74": [7.31, 9.89, 0.83], "O75": [1.97, 11.11, 9.34], "O76": [2.93, 8.13, 7.41], "O77": [11.62, 3.34, 3.22], "O79": [6.41, 6.08, 10.67], "O80": [3.0, 4.47, 10.84], "O82": [3.95, 1.97, 9.91], "O83": [2.0, 5.45, 8.35], "O87": [2.96, 1.9, 0.43], "O88": [4.14, 6.08, 5.88], "O89": [6.77, 3.56, 9.26], "O92": [8.17, 11.44, 2.99], "O94": [5.69, 3.73, 0.08], "O95": [11.32, 1.35, 8.24], "O96": [9.13, 2.32, 3.18], "O97": [5.09, 1.39, 5.09], "O98": [4.81, 5.85, 2.11], "O99": [6.09, 8.88, 10.14], "O100": [9.29, 8.81, 2.41], "O102": [1.09, 2.6, 10.1], "O103": [5.22, 1.94, 2.28], "O104": [2.35, 9.84, 12.01], "O105": [10.17, 4.23, 9.77], "O107": [8.37, 5.57, 7.05], "C108": [2.41, 7.51, 10.47]}}, {"charge": "0", "unpaired_electrons": 0, "carriers": "on or beside the defect", "formation_energy_in_r2scan_ev": 6.94, "bonds_of_the_added_C": "O at 1.48, Ge at 1.87, Ge at 1.87 Å", "new_bonds_between_anions": ["O56–C108 at 1.48 Å"], "other_minima": [{"uncorrected_energy_over_this_in_hse06_ev": -0.45, "unpaired_electrons": 2, "carriers": "some trapped elsewhere in the film"}, {"uncorrected_energy_over_this_in_hse06_ev": 0.09, "unpaired_electrons": 2}], "unpaired_electrons_tried_in_either_method": [0, 2], "starts": {"HSE06": 3, "r²SCAN": 31}, "largest_force_ev_per_angstrom": 0.018, "relaxed_positions_of_atoms_that_moved_over_0.15_angstrom": {"Ge4": [8.68, 1.03, 2.09], "Ge5": [2.08, 5.8, 10.1], "Ge6": [4.46, 7.34, 6.94], "Ge7": [0.7, 2.22, 8.45], "Ge8": [7.21, 1.85, 9.1], "Ge9": [1.88, 1.9, 1.74], "Ge13": [4.7, 0.39, 10.04], "Ge14": [5.92, 2.35, 6.28], "Ge15": [2.71, 2.78, 10.81], "Ge16": [10.13, 1.3, 6.98], "Ge17": [7.85, 9.78, 2.44], "Ge23": [11.85, 11.21, 0.89], "Ge24": [6.4, 7.34, 9.44], "Ge25": [1.41, 9.93, 10.48], "Ge27": [6.5, 4.38, 10.75], "Ge30": [4.32, 2.15, 3.72], "Ge31": [5.85, 8.09, 4.42], "Ge34": [3.5, 6.79, 2.82], "Ge36": [3.12, 8.28, 0.2], "O38": [10.85, 1.56, 5.4], "O40": [6.76, 9.37, 3.71], "O41": [5.63, 8.37, 6.12], "O42": [2.48, 7.41, 1.59], "O45": [2.41, 10.58, 6.49], "O46": [9.84, 0.15, 1.2], "O47": [4.35, 3.83, 4.18], "O49": [7.97, 7.61, 8.79], "O50": [0.02, 3.59, 7.56], "O52": [8.33, 4.4, -0.26], "O53": [6.72, 6.59, 4.1], "O54": [0.43, 5.55, 10.78], "O55": [4.71, 3.41, 6.97], "O56": [1.57, 8.37, 9.71], "O59": [10.51, 2.8, 0.39], "O61": [4.52, 11.13, 8.37], "O62": [7.67, 1.88, 0.93], "O64": [4.25, 8.07, 3.74], "O65": [0.63, 0.69, 1.75], "O68": [9.41, 8.31, 6.47], "O70": [6.41, 0.69, 10.1], "O71": [2.71, 1.67, 3.26], "O72": [0.12, 9.51, 2.13], "O74": [7.26, 9.84, 0.81], "O75": [1.97, 11.17, 9.41], "O76": [2.92, 8.01, 7.32], "O77": [11.61, 3.3, 3.21], "O79": [6.37, 6.08, 10.69], "O80": [3.05, 4.49, 10.82], "O82": [3.96, 1.97, 9.89], "O83": [2.02, 5.37, 8.36], "O84": [11.74, 10.75, 11.0], "O85": [1.56, 8.39, 4.86], "O87": [3.0, 1.94, 0.41], "O88": [4.23, 6.03, 5.82], "O89": [6.74, 3.55, 9.26], "O92": [8.16, 11.41, 2.93], "O94": [5.7, 3.71, 0.09], "O95": [11.31, 1.36, 8.26], "O96": [9.11, 2.27, 3.2], "O97": [5.12, 1.35, 5.07], "O98": [4.81, 5.84, 2.12], "O99": [6.07, 8.88, 10.13], "O100": [9.29, 8.79, 2.36], "O101": [2.17, 3.99, 5.92], "O102": [1.1, 2.61, 10.1], "O103": [5.26, 1.89, 2.28], "O104": [2.26, 9.76, 12.01], "O107": [8.37, 5.57, 7.04], "C108": [2.67, 7.56, 10.27]}}, {"charge": "−1", "unpaired_electrons": 1, "carriers": "on or beside the defect", "lowest_of_the_charges_tried_at_fermi_levels": "above 4.41 eV", "formation_energy_in_r2scan_ev": 9.92, "correction_included_in_hse06_ev": 0.27, "bonds_of_the_added_C": "Ge at 1.89, Ge at 1.92, Ge at 2.21 Å", "atoms_with_most_spin": [{"atom": "C108", "spin": 0.84}], "other_minima": [{"uncorrected_energy_over_this_in_hse06_ev": -0.37, "unpaired_electrons": 1, "carriers": "some trapped elsewhere in the film"}, {"uncorrected_energy_over_this_in_hse06_ev": 1.51, "unpaired_electrons": 1, "carriers": "some trapped elsewhere in the film"}], "unpaired_electrons_tried_in_either_method": [1], "starts": {"HSE06": 3, "r²SCAN": 24}, "largest_force_ev_per_angstrom": 0.039, "relaxed_positions_of_atoms_that_moved_over_0.15_angstrom": {"Ge2": [10.83, 5.98, 10.12], "Ge4": [8.73, 1.03, 2.21], "Ge5": [1.9, 6.68, 9.61], "Ge11": [10.29, 9.69, 6.42], "Ge12": [10.84, 9.08, 3.16], "Ge17": [7.88, 9.78, 2.39], "Ge22": [8.81, 7.08, 7.94], "Ge24": [5.78, 7.18, 9.6], "Ge25": [1.32, 9.7, 10.43], "Ge26": [5.82, 9.52, 11.72], "Ge31": [5.68, 8.14, 4.22], "Ge36": [3.5, 8.15, 0.07], "O38": [10.91, 1.58, 5.52], "O40": [6.61, 9.38, 3.47], "O41": [5.4, 8.54, 5.88], "O42": [2.59, 7.23, 1.25], "O44": [5.0, 8.63, 0.88], "O46": [9.95, 0.22, 1.34], "O49": [7.61, 7.21, 9.14], "O53": [6.56, 6.62, 4.03], "O54": [0.67, 5.76, 10.52], "O56": [1.02, 8.24, 9.55], "O65": [0.91, 0.57, 1.64], "O67": [5.31, 6.7, 7.97], "O68": [9.11, 8.5, 6.9], "O72": [0.17, 9.62, 2.38], "O74": [7.45, 9.95, 0.71], "O77": [11.61, 3.06, 3.18], "O78": [10.4, 6.76, 8.63], "O79": [6.01, 5.87, 10.79], "O83": [2.01, 5.83, 8.07], "O84": [11.78, 10.56, 11.17], "O86": [10.45, 9.85, 4.68], "O87": [3.14, 2.03, 0.48], "O88": [3.89, 6.22, 5.68], "O91": [9.86, 6.65, 11.43], "O92": [8.22, 11.36, 3.0], "O93": [11.89, 9.29, 7.02], "O96": [9.04, 2.23, 3.41], "O99": [5.98, 8.86, 10.13], "O100": [9.32, 8.8, 2.36], "O104": [2.46, 9.49, 11.72], "O105": [10.44, 4.26, 9.98], "C108": [3.66, 7.15, 10.24]}}, {"charge": "−2", "unpaired_electrons": 0, "carriers": "some trapped elsewhere in the film", "formation_energy_in_r2scan_ev": 14.58, "correction_included_in_hse06_ev": 2.08, "bonds_of_the_added_C": "Ge at 1.84, Ge at 1.84, Ge at 1.84 Å", "trapped_pairs": [{"what": "a pair of electrons", "mainly_on": [{"atom": "O49", "share": 0.85, "from_the_added_atom_angstrom": 5.2, "bonds": "Ge at 1.64 Å"}]}, {"what": "a pair of electrons", "mainly_on": [{"atom": "O49", "share": 0.79, "from_the_added_atom_angstrom": 5.2, "bonds": "Ge at 1.64 Å"}]}], "unpaired_electrons_tried_in_either_method": [0], "starts": {"HSE06": 1, "r²SCAN": 10}, "largest_force_ev_per_angstrom": 0.013, "relaxed_positions_of_atoms_that_moved_over_0.15_angstrom": {"Ge4": [8.74, 1.01, 2.22], "Ge5": [1.61, 6.84, 9.8], "Ge7": [0.76, 2.25, 8.48], "Ge10": [11.31, 3.9, 1.48], "Ge11": [10.53, 9.78, 6.11], "Ge13": [4.8, 0.02, 9.88], "Ge15": [2.83, 2.45, 10.77], "Ge16": [10.18, 1.41, 6.93], "Ge17": [7.9, 9.79, 2.53], "Ge18": [10.4, 2.92, 4.26], "Ge19": [2.57, -0.11, 7.97], "Ge20": [8.93, 5.85, 0.53], "Ge22": [9.0, 7.29, 7.62], "Ge23": [11.93, 11.25, 0.87], "Ge24": [4.94, 7.04, 10.11], "Ge26": [5.71, 9.37, 11.88], "Ge27": [5.28, 4.06, 10.64], "Ge31": [5.87, 8.05, 4.45], "Ge34": [3.49, 6.82, 2.84], "Ge36": [3.13, 8.4, 0.36], "O38": [10.99, 1.74, 5.4], "O40": [6.77, 9.33, 3.75], "O41": [5.69, 8.38, 6.14], "O42": [2.41, 7.54, 1.71], "O44": [4.67, 8.86, 1.13], "O45": [2.45, 10.71, 6.27], "O46": [9.92, 0.12, 1.38], "O49": [7.96, 8.1, 8.59], "O53": [6.67, 6.53, 4.06], "O59": [10.5, 2.76, 0.4], "O60": [4.81, 10.71, 11.19], "O61": [4.55, 10.89, 8.18], "O62": [7.7, 1.76, 1.03], "O64": [4.26, 8.05, 3.8], "O65": [0.71, 0.65, 1.89], "O67": [5.12, 6.68, 8.4], "O68": [9.62, 8.31, 6.24], "O72": [0.16, 9.43, 1.94], "O73": [10.35, 5.35, 1.49], "O74": [7.27, 9.99, 0.93], "O75": [2.0, 10.91, 9.23], "O77": [11.61, 3.4, 3.14], "O78": [10.52, 6.62, 8.36], "O79": [5.8, 5.68, 10.84], "O80": [3.53, 4.03, 10.45], "O81": [9.84, 11.3, 6.7], "O82": [3.94, 1.52, 9.81], "O84": [11.71, 11.06, 10.95], "O86": [10.84, 10.08, 4.4], "O87": [3.01, 1.78, 0.47], "O88": [4.12, 6.19, 5.86], "O89": [6.34, 3.34, 9.46], "O90": [1.15, 3.47, 1.25], "O91": [9.48, 6.69, 11.12], "O92": [8.26, 11.4, 3.1], "O93": [12.09, 9.58, 6.9], "O94": [5.47, 3.25, 0.25], "O95": [11.35, 1.41, 8.22], "O96": [9.11, 2.31, 3.29], "O98": [4.78, 5.9, 2.05], "O99": [6.06, 8.32, 10.57], "O100": [9.31, 8.8, 2.39], "O102": [1.2, 2.49, 10.15], "O103": [5.42, 1.81, 2.58], "O104": [2.01, 9.7, 11.91], "O106": [6.99, 4.15, 2.53], "C108": [3.19, 7.31, 10.62]}}]}